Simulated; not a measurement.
{"formula": "Hf3Zr2Sn", "space_group": "Cmmm", "property": "Mössbauer parameters", "of": {"nucleus": "119Sn"}, "method": {"name": "r²SCAN", "program": "dft", "known_error": "In our tests its isomer shifts missed 27 measured ones by 0.12 mm/s on average, and its splittings were typically a quarter off, and too large for tin(II)."}, "notes": ["The parameters are for atoms at rest. Velocities are for the γ ray of 23.87 keV. The splitting has the sign of eQVzz, for the excited level's tabulated quadrupole moment Q of −132 mb (Stone, IAEA, INDC(NDS)-0833, 2021).", "The isomer shift is against CaSnO₃ or SnO₂, from the density at the nucleus by a straight line that is fitted to the measured shifts of 27 sites. How well it ranks similar crystals hasn't been tested.", "Spin–orbit coupling is left out, which can move the gradients at and beside Hf and Sn. In our tests it moved some heavy elements' by next to nothing, and Bi's in Bi₂Se₃ by over half."], "structure": {"cell": {"a": 4.369, "b": 14.179, "c": 4.312}, "sites": [["Hf", "2a", 0, 0, 0], ["Hf", "4i", 0, 0.3324, 0], ["Zr", "4j", 0, 0.1688, 0.5], ["Sn", "2c", 0.5, 0, 0.5]], "relaxed_in": "r²SCAN", "starting_structure": "a calculated one from the Alexandria database"}, "values": {"sites": {"Sn": {"isomer_shift_mm_per_s": 1.45, "quadrupole_splitting_mm_per_s": -0.12, "Vzz_1e21_V_per_m2": 1.36, "asymmetry": 0.38, "Vzz_axis": "along b"}}}, "ground_state": {"method": "r²SCAN", "program": "dft", "energy_above_hull_meV_per_atom": 91, "magnetic_order": "none"}, "notes_on_the_results": {"notes": ["By Löwdin's projections, Sn's valence shell holds 1.28 s and 3.21 p electrons, of which the p orbital along the axis of Vzz holds 1.08 electrons, and the two across it 1.07 each on average. These counts move charge from anions to cations, so they compare only between sites with like neighbours, and to about 0.03 electron. In our tests an imbalance of under 0.2 electron followed the gradient poorly. In a few test crystals an s electron was worth about +3.6 mm/s of shift, and a p electron −0.4."]}, "run_times": {"this_property": ["r²SCAN single point with electric field gradients, 2 runs (6 atoms): 10 s (1,536 k-points) and 29 s (2,940 k-points) on 16 vCPUs.", "r²SCAN single point (6 atoms, 672 k-points): 58 s on 4 vCPUs (Intel Xeon).", "Together these used 14 vCPU-minutes."]}}